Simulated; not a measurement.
{"formula": "La8AgIn2", "space_group": "Immm", "property": "optical response and colour of a metal", "method": {"name": "r²SCAN", "program": "dft", "known_error": "In our tests on 21 metals, its reflectance near 633 nm missed the measured one by 4 percentage points in the median, but by 19 to 28 in copper, TiN and AuAl₂, and in an earlier test by 38 in VN."}, "notes": ["The spectrum is that of independent particles, without local fields or spin–orbit coupling. The free electrons' damping isn't calculated, but taken as 0.1 eV. The transitions between bands are smeared by 0.1 eV, and their lifetimes, which would smooth peaks and dips, are left out.", "A reflectance is a flat surface's at normal incidence, and the colour is that of its mirror reflection in daylight. They and ε are means over polarisations. The film is free-standing and has that mean ε, and the sunlight is AM1.5G. The sphere is far smaller than the wavelength, and a value for a range is a mean over photon energy.", "r²SCAN misplaces the f levels of La, so the transitions from or to them are unreliable.", "The lowest plasmon is taken as the first energy at which ε₁ rises through zero with an ε₂ under 2, or under 5 if that zero is sharp. The strongest peak of energy loss can lie far higher. Over 8 eV ε₁ often grazes zero, so the plasmon can be many eV wide, and another zero could have counted. Its energy hasn't been tested against measurement."], "structure": {"cell": {"a": 5.562, "b": 7.388, "c": 17.316}, "sites": [["La", "4g", 0, 0.2815, 0], ["La", "4i", 0, 0, 0.1996], ["La", "8l", 0, 0.2338, 0.3627], ["Ag", "2b", 0, 0.5, 0.5], ["In", "4j", 0.5, 0, 0.3141]], "relaxed_in": "r²SCAN", "starting_structure": "a calculated one from the Alexandria database"}, "values": {"unscreened_plasma_energy_of_free_electrons_eV": 2.39, "least_unscreened_plasma_energy_over_polarisations_eV": 2.27, "polarisation_of_plasmon_and_onset": "along b", "lowest_plasmon_eV": 10.49, "interband_onset_eV": null, "reflectance_percent": {"450 nm": 61, "550 nm": 63, "633 nm": 64, "650 nm": 65}, "permittivity_at_633_nm": {"ε1": -9.0, "ε2": 23}, "interband_ε2": {"0.5 eV": 91, "0.75 eV": 59, "1 eV": 45, "1.25 eV": 36, "1.5 eV": 31, "2 eV": 22, "3 eV": 10, "5 eV": 4.6}, "plasmonic_quality_−ε1/ε2_at_633_nm": 0.39, "colour_CIELAB": {"L*": 83, "a*": 0, "b*": 2, "C*": 2}, "sunlight_absorbed_by_an_opaque_piece_percent": 35, "daylight_through_a_10_nm_film_percent": 22, "width_of_hyperbolic_range_eV": 0.0, "absorption_of_a_small_sphere_in_water_um2_per_um3": {"400 to 700 nm": 17, "700 to 1350 nm": 4.3}, "mean_interband_ε2_from_800_to_2500_nm": 49}, "ground_state": {"method": "r²SCAN", "program": "dft", "energy_above_hull_meV_per_atom": 57, "magnetic_order": "none"}, "notes_on_the_results": {"notes": ["The free electrons' plasma energy is 2.39 eV (2.3 along a, 2.6 along b and 2.3 along c). The plasmon is given for light polarised along b, where the crystal conducts best. That polarisation's ε₁ first rises through zero at 0.52 eV, but with an ε₂ of 80 that is too damped to count as a plasmon. The lowest zero that is sharp, or has little loss, is the plasmon at 10.49 eV.", "For light polarised along b, the ε₂ of the transitions between bands is already over 1 at 0.3 eV, the lowest energy that is looked at, so no onset is given. A clear window, in which it stays under 1 just above the plasmon, is looked for only where the plasmon lies under 5 eV.", "At 633 nm, depending on the polarisation, it reflects 64% along a, 63% along b and 66% along c, a contrast of 3 points.", "The absorption of a small sphere of it in water has no strong, clear peak between 0.5 and 5 eV, but rises to 107 μm² per μm³ by 5 eV. The sphere's plasmon needs ε₁ near −3.5 and a small ε₂.", "From 0.78 eV to 1.04 eV, ε₁ is negative for one polarisation and positive for another, and that is the widest of several such stretches. But to count as hyperbolic it has to be larger in size than ε₂ in both, and no such range is 0.05 eV wide. Within that stretch it comes nearest at 0.91 eV, where ε is 2.0 + 47i along a, −12 + 52i along b and −13 + 48i along c."]}, "run_times": {"this_property": ["r²SCAN single point with independent-particle optics (11 atoms, 200 k-points, 100-point k-mesh for the optics, 260 bands, k·p interpolation between the k-points): 3.4 min on 4 vCPUs (AMD EPYC)."]}}